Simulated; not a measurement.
{"formula": "Ni2Mn3O8", "space_group": "Pmn2_1", "property": "electric field gradients and quadrupole couplings", "method": {"name": "r²SCAN+U (U = 2.4 eV on Ni and 1.7 eV on Mn)", "program": "our DFT code", "known_error": "In our tests on 74 crystals, none a known magnet or with a U, 83 quadrupole couplings lay typically 10% from the measured ones, but small ones can be far off, and in four salts with nearly degenerate d orbitals Fe's Mössbauer splittings were mostly 1.6 to 3 times too large."}, "notes": ["The gradients are for atoms at rest. Vzz is the tensor's principal value of largest size. A coupling is the size of eQVzz/h, for the isotope's tabulated quadrupole moment Q (Stone, IAEA, INDC(NDS)-0833, 2021). A site's number counts its element's sites in the structure's order.", "The gradients are those of the magnetic state, whose order, uneven filling of the orbitals or slight distortion can give a site a gradient or an asymmetry that the structure's symmetry forbids. Where it makes a site's atoms differ, the largest is given. An NQR line leaves out the hyperfine field of that order, which would split it.", "The remaining notes are on the crystal's structure and ground state.", "In our tests on oxides, the gap in r²SCAN with a U missed measured ones by 0.5 eV on average, and was about as often too wide as too narrow.", "r²SCAN+U can choose the wrong magnetic order, or give one to a crystal that really has none."], "caution": "Some of these results are doubtful; see the notes after them.", "structure": {"cell": {"a": 5.698, "b": 4.888, "c": 9.315}, "sites": [["Ni", "2a", 0, 0.1868, 0], ["Ni", "2a", 0, 0.2104, 0.4096], ["Mn", "2a", 0, 0.7948, 0.7204], ["Mn", "4b", 0.2397, 0.6973, 0.2159], ["O", "2a", 0, 0.1227, 0.6129], ["O", "2a", 0, 0.4626, 0.8256], ["O", "2a", 0, 0.563, 0.3257], ["O", "2a", 0, 0.8381, 0.1065], ["O", "4b", 0.2263, -0.012, 0.8377], ["O", "4b", 0.235, 0.6244, 0.6099]], "relaxed_in": "r²SCAN+U (U = 2.4 eV on Ni and 1.7 eV on Mn)", "starting_structure": "a guess, made by putting other elements into another crystal's structure, and relaxing or resizing it with learned potentials"}, "values": {"sites": {"Ni1": {"Vzz_1e21_V_per_m2": -1.23, "asymmetry": 0.4, "isotope": "61Ni", "quadrupole_coupling_size_MHz": 4.82, "highest_NQR_line_MHz": 2.47}, "Ni2": {"Vzz_1e21_V_per_m2": -5.64, "asymmetry": 0.96, "isotope": "61Ni", "quadrupole_coupling_size_MHz": 22.1, "highest_NQR_line_MHz": 12.6}, "Mn1": {"Vzz_1e21_V_per_m2": 2.77, "asymmetry": 0.58, "Vzz_axis": "at 81° to its shortest bond (to O)", "isotope": "55Mn", "quadrupole_coupling_size_MHz": 22.1, "highest_NQR_line_MHz": 6.28}, "Mn2": {"Vzz_1e21_V_per_m2": -2.86, "asymmetry": 0.9, "Vzz_axis": "towards a neighbouring O", "isotope": "55Mn", "quadrupole_coupling_size_MHz": 22.8, "highest_NQR_line_MHz": 6.13}, "O1": {"Vzz_1e21_V_per_m2": 1.66, "asymmetry": 0.68, "isotope": "17O", "quadrupole_coupling_size_MHz": 1.03, "highest_NQR_line_MHz": 0.287}, "O2": {"Vzz_1e21_V_per_m2": -2.73, "asymmetry": 0.39, "isotope": "17O", "quadrupole_coupling_size_MHz": 1.69, "highest_NQR_line_MHz": 0.493}, "O3": {"Vzz_1e21_V_per_m2": -8.76, "asymmetry": 0.04, "isotope": "17O", "quadrupole_coupling_size_MHz": 5.42, "highest_NQR_line_MHz": 1.63}, "O4": {"Vzz_1e21_V_per_m2": -9.24, "asymmetry": 0.04, "isotope": "17O", "quadrupole_coupling_size_MHz": 5.72, "highest_NQR_line_MHz": 1.72}, "O5": {"Vzz_1e21_V_per_m2": -4.33, "asymmetry": 0.12, "isotope": "17O", "quadrupole_coupling_size_MHz": 2.68, "highest_NQR_line_MHz": 0.802}, "O6": {"Vzz_1e21_V_per_m2": -9.09, "asymmetry": 0.09, "isotope": "17O", "quadrupole_coupling_size_MHz": 5.63, "highest_NQR_line_MHz": 1.69}}}, "ground_state": {"method": "r²SCAN+U", "program": "our DFT code", "energy_above_hull_meV_per_atom": 35, "magnetic_order": "ferrimagnetic"}, "notes_on_the_results": {"notes": ["By Löwdin's projections, Mn1's d orbitals hold 4.97 electrons, and dxy + dx²−y² − (dxz + dyz)/2 − dz² is +0.07, with z along the axis of Vzz; Mn2's d orbitals hold 5.00 electrons, and dxy + dx²−y² − (dxz + dyz)/2 − dz² is −0.06, with z along the axis of Vzz. These counts move charge from anions to cations, so they compare only between sites with like neighbours, and to about 0.03 electron. A positive imbalance makes Vzz more positive, but uneven p orbitals, which aren't counted, often outweigh it.", "The gradient at Ni1 and Ni2 is less sure than the known error says. In our repeats of gradients over 0.3 × 10²¹ V/m² that passed our other checks, our DFT code's and VASP's sizes differed by over a quarter at 17 of 48 sites of Ni and 12 of 44 of Ir, against 4% of all others.", "Where the asymmetry is near 1, Vzz's sign and axis say little.", "The remaining notes are on the crystal's structure and ground state.", "Another structure of this formula, one from OQMD in space group C2/m, lies 6 meV per atom below the crystal.", "The electrons with a U may settle in several states, and this is the lowest that a search found in this cell."]}, "run_times": {"this_property": ["Our DFT code, r²SCAN+U single point with electric field gradients (26 atoms, 144 k-points, spin-polarised): 88 s on 16 vCPUs (AMD EPYC).", "Our DFT code, r²SCAN+U single point (26 atoms, 144 k-points, spin-polarised): 90 s on 16 vCPUs (AMD EPYC).", "Together these used 47 vCPU-minutes."]}}